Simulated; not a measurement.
{"formula": "AgAlTe2", "space_group": "I-42d", "property": "point defect", "of": {"defect": "Mn on Al's site"}, "method": {"name": "HSE06 supercell at one k-point, with the atoms held where r²SCAN+rVV10 left them after a search in PBEsol, and corrected for its size", "program": "VASP 6.6.1, with our DFT code for the band gap and the permittivities, and pydefect 0.10.1 for the correction", "known_error": "Twelve levels of V to Ni in five semiconductors, none an oxide or halide, lay 0.2 eV too near the valence band on average and up to 0.75."}, "notes": ["Charges from +4 to −2 were calculated, in a supercell of 48 atoms whose images lie 11.7 Å apart. There, at one mean-value k-point, away from Γ, VASP relaxed 34 defect structures with PBEsol, and then, with r²SCAN+rVV10, the best at each charge that the defect held. A relaxation stops, often at its first step in the second functional, once it is predicted to gain under 4 meV more in the first or 8 meV in the second, and that gain is counted. One that runs out of steps may have up to 50 meV left. The size correction (after Kumagai and Oba) uses a static permittivity of 9.3 to 9.4 by axis.", "Where Mn has a partly filled d or f shell, its levels are less sure, since its structures and spins are r²SCAN's, and a hybrid too can misplace such a shell.", "Only the nearest neighbours are listed, so longer bonds may be left out.", "The remaining notes are on the crystal's structure and ground state.", "r²SCAN+rVV10 puts Cu's and Ag's filled d levels too high, so such a compound's gap is typically 0.6 to 1.1 eV too narrow, and can close.", "With spin–orbit coupling a gap in r²SCAN+rVV10 is usually too narrow, so it needn't be nearer the real one than the gap without."], "caution": "Some of these results are doubtful; see the notes after them.", "values": {"host_band_gap_eV": 2.12, "stable_charges": [0, -1], "transition_levels": [{"charges": "0/-1", "above_valence_band_eV": null, "below_conduction_band_eV": null}]}, "structure": {"cell": {"a": 6.344, "c": 12.019}, "sites": [["Ag", "4a", 0, 0, 0], ["Al", "4b", 0, 0, 0.5], ["Te", "8d", 0.2706, 0.25, 0.125]], "relaxed_in": "r²SCAN+rVV10", "starting_structure": "a measured one from the Crystallography Open Database"}, "ground_state": {"method": "r²SCAN+rVV10", "program": "our DFT code", "energy_above_hull_meV_per_atom": 0, "magnetic_order": "none"}, "notes_on_the_results": {"notes": ["VASP then ran HSE06 on three of the defect's structures and on the perfect cell, with the atoms held. Those are the states that were stable in r²SCAN or might become so, and the hybrid hasn't tested any other charge. The valence-band top is the perfect cell's highest level, moved by r²SCAN's step from its k-point to the true top, and the gap of 2.1 eV is HSE06's by our DFT code. These values leave out spin–orbit coupling, which narrows the ground state's gap by 0.16 eV.", "A carrier is widely spread in the hybrid. In so small a cell its exchange with itself and the size correction then make its level too deep, so that isn't settled. In our tests such acceptors came out 0.15 to 0.35 eV deeper than measured.", "As the Fermi level rises through the gap, the defect's charge goes from 0 to −1. (0/−1) isn't settled, and came out 0.24 eV above the valence-band top and 1.88 eV below the conduction-band bottom. No positive state was found to be stable in the gap (though the crossing (+1/0) lies only 0.13 eV inside the valence band).", "Counting from the valence-band top, the study from r²SCAN+rVV10's energies, in the same gap, has (0/−1) at 0.19 eV. Not all of that study's levels are settled.", "At a charge of 0, with four unpaired electrons and 88% of the atoms' spin on one Mn, it has 4 Te at 2.67 Å, where Al had 4 Te at 2.62 Å. At a charge of −1, with five unpaired electrons and 98% of the atoms' spin on one Mn, it has 4 Te at 2.69 Å, where Al had 4 Te at 2.62 Å.", "At a charge of 0 a carrier has a wide orbital, which in so small a cell gains up to 0.09 eV too much by exchange with itself, so it may be bound that much less."]}, "run_times": {"this_property": ["Our DFT code, r²SCAN single point, 2 runs (8 atoms): 4 s (36 k-points) and 7 s (147 k-points) on 4 vCPUs (AMD EPYC).", "Our DFT code, r²SCAN single point with band energies, 3 runs (8 atoms): from 6 s (36 k-points, bands at 3 k-points) to 15 s (36 k-points, bands at 49 k-points) on 4 vCPUs (AMD EPYC), summing to 27 s.", "Our DFT code, HSE06 single point with band energies (8 atoms, 75 k-points, bands at 4 k-points): 1.8 min on 16 vCPUs (AMD EPYC).", "Our DFT code, r²SCAN DFPT Γ-point phonons, permittivity and Born charges with their ground state (8 atoms, 75 k-points, 6×6×6 k-mesh for the density and further k-points of its own for the field's response): 60 s on 16 vCPUs (AMD EPYC).", "pydefect, finite-size charge corrections, 36 runs: 2 to 3 s each on 4 vCPUs, summing to 73 s.", "Its runs, timed or not, include those on the perfect crystal, and the semilocal search for the defect's structures."]}}